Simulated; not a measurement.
{"formula": "NiIr2F9", "space_group": "P321", "property": "surface energy and work function", "of": {"face": "(1 0 -1 0)", "terminations": ["half a plane of NiF, with F at 0.17 Å beneath it as cut", "half a plane of NiF, with F at 0.17 Å beneath it as cut"]}, "method": {"name": "r²SCAN on a slab", "program": "dft", "known_error": "In our r²SCAN tests on four faces of Fe and Ni, work functions were 0.25 to 1.0 eV too low, and Fe's mean surface energy matched measurement; other magnets' are untested."}, "notes": ["The slab was started in the crystal's magnetic order, and no other was tried at the face.", "The surface stress is rough: in our test on one face of a metal, it went from 0.8 to 1.9 N/m with the mesh and the thickness.", "The moments are sizes, for each element's outermost atoms, however deep those lie. Each is within a sphere whose radius is about 0.4 of its atom's shortest bond, so a change in that bond at the face changes the value by that alone.", "The cut leaves half of one plane on each side, and a face that ends in a whole plane can have very different values.", "The cut breaks 8.4 Ni–F (2.02 Å) and 2.8 Ir–F (2.00 Å) bonds per nm², for the two new faces together.", "The slab's two sides end in the same planes, but their atoms may lie differently, so its energy and stress are their means, and any pair of numbers has one for each.", "The slab's atoms weren't shaken in DFT, so any distortion that orders the orbitals at the face may have been missed. In our tests with a U on six faces whose ions have a choice of orbitals, shaking lowered two surface energies, by 12 and 23%.", "The slab is bare and stoichiometric. A learned potential (PET-OMat) chose its cut and starting positions, from which r²SCAN relaxed it, with its middle held. A reconstruction may have been missed, and no other thickness was tried.", "The values leave out spin–orbit coupling.", "The remaining notes are on the crystal's structure and ground state.", "Without a U, r²SCAN can turn an insulating oxide or halide with moments into a metal.", "r²SCAN can give a metal moments that are too large, or that the real one lacks, and can choose the wrong order."], "caution": "Some of these results are doubtful; see the notes after them.", "structure": {"cell": {"a": 4.959, "c": 7.185}, "sites": [["Ni", "1a", 0, 0, 0], ["Ir", "2d", "1/3", "2/3", 0.3368], ["F", "3f", 0.6519, 0, 0.5], ["F", "6g", 0.0383, 0.3347, 0.1759]], "relaxed_in": "r²SCAN", "starting_structure": "a calculated one, made by putting other elements into a structure from the Materials Project or the Crystallography Open Database and relaxing it with the learned potential PET-OMat", "slab": {"atoms": 72, "thickness_A": 12.9, "surface_cell": {"a": 7.18, "b": 9.92, "gamma": 90.0}}}, "values": {"mean_surface_energy_J_per_m2": 0.69, "work_function_eV": [7.37, 7.36], "mean_tensile_surface_stress_averaged_over_directions_N_per_m": -0.2, "outer_atoms_move_out_from_slab_middle_A": [{"Ni": -1.72, "F": -0.07}, {"Ni": -1.71, "F": -0.08}], "moment_within_spheres_of_topmost_atoms_μB": [{"Ni": 1.67}, {"Ni": 1.67}], "their_moment_within_spheres_in_the_crystal_μB": [{"Ni": 1.72}, {"Ni": 1.72}]}, "ground_state": {"method": "r²SCAN", "program": "dft", "energy_above_hull_meV_per_atom": 58, "magnetic_order": "ferromagnetic", "kind_of_order_is_decided_in_this_method": false}, "notes_on_the_results": {"notes": ["Relaxing forms new Ni–F bonds of 2.04 Å in place of severed ones.", "It moves Ni atoms by up to 1.8 Å, so the values are of a face that has rearranged, and may no longer end as it was cut.", "In r²SCAN+U (U = 2.4 eV on Ni) the crystal is a metal. Here it's relaxed and cut without the U, which our slabs keep only for closed shells, or for magnets with a clear gap. The slab's d or f electrons may still have settled in other orbitals than the crystal's, which isn't checked directly.", "Another cut of this face gives 0.73 J/m², as the mean of its two sides.", "The remaining notes are on the crystal's structure and ground state.", "The magnetic order is undecided, since the lowest states are too close to rank with confidence.", "The Ni ions lie on a symmetry axis and, by a rough count from the net moment, may have their d level partly filled. Uniform strains that split it led to no clearly lower state, but no run started from a Jahn–Teller distortion that alternates from ion to ion. So r²SCAN could have missed a gap that needs such a distortion, or an order of the orbitals or charges.", "The ground state's Fermi level lies about 0.3 eV below a gap of about 1.6 eV, with 1 hole between them for every 12 atoms.", "Spin–orbit coupling takes the ground state's density of states at the Fermi level from 0.30 to 0.43 per eV per atom."]}, "run_times": {"this_property": ["The learned potential PET-OMat, first guess at the structure, which DFT may not use (12 atoms): 11 s on 4 vCPUs (Intel Xeon).", "The learned potential PET-OMat, screening and relaxations of candidate slabs, 4 runs (at most 96 atoms): from 2.7 min (1 face) to 8.0 min (13 faces) on 16 vCPUs (AMD EPYC), summing to 18 min.", "r²SCAN relaxation in a fixed cell, 4 runs (spin-polarised, cell with vacuum): from 4.0 min (48 atoms, 40 k-points, 9 steps) to 14 min (96 atoms, 16 k-points, 11 steps) on 16 vCPUs (AMD EPYC), summing to 30 min.", "r²SCAN relaxation in a fixed cell (36 atoms, 48 k-points, spin-polarised, cell with vacuum, 7 steps): 14 s on one H100 GPU.", "r²SCAN single point, 7 runs (spin-polarised): from 2.0 min (12 atoms, 1,320 k-points) to 9.5 min (96 atoms, 30 k-points, cell with vacuum) on 16 vCPUs (AMD EPYC), summing to 32 min.", "r²SCAN single point, 3 runs (spin-polarised): from 8 s (12 atoms, 1,408 k-points) to 14 s (24 atoms, 768 k-points) on one H100 GPU, summing to 35 s.", "r²SCAN single point with band energies (48 atoms, 55 k-points, bands at 18 k-points, spin-polarised, cell with vacuum): 9.3 min on 16 vCPUs (Intel Xeon).", "Together these used 24 vCPU-hours and 49 s of an H100.", "These runs were for 5 cuts of its faces together."]}}